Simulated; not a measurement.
{"formula": "CaAuZn3", "space_group": "Cmcm", "property": "relaxed structure and formation energy", "method": {"name": "r²SCAN", "program": "our DFT code", "known_error": "On alloys and other crystals with few anions or none in our tests, it missed measured formation enthalpies by 0.05 eV per atom and volumes by 1.5% on average. Its competing phases and elements may have used any of our builds. Put on one zero, their energies agreed within 0.13 meV per atom in nine of ten, but about one magnetic run in fifty ended in another state."}, "notes": ["A learned potential took the relaxation's first steps, and DFT finished it. No distortion of lower symmetry was looked for, except any that an order of spins or orbitals brings, so the crystal may be unstable against one.", "The values with spin–orbit coupling rest on a further run, with no atom moved. All the others leave it out. In our tests on six compounds, our DFT code and VASP differed by 0.01 eV per atom on average in the coupling's effect on the formation energy.", "The hull is built from a list of measured and predicted phases of these elements, in the same method. Most of those were relaxed by a learned potential and then loosely by DFT, which in a few left the potential's cell as it was.", "In our tests the cohesive energies of 22 transition metals missed by 0.4 eV per atom on average, and a compound carries its elements' errors in proportion.", "The states at the Fermi level are averaged over about 0.1 eV.", "A label such as Zn1 counts that element's sites, in the structure's order.", "The formation energy is relative to fcc Ca, fcc Au and hcp Zn.", "Our list of phases has no other structure of this formula, so none was compared."], "structure": {"cell": {"a": 5.807, "b": 11.418, "c": 5.789}, "sites": [["Ca", "4c", 0, 0.2519, 0.25], ["Au", "4c", 0, 0.6403, 0.25], ["Zn", "4c", 0, 0.8636, 0.25], ["Zn", "8e", 0.2417, 0, 0]], "relaxed_in": "r²SCAN", "before_relaxation": {"source": "a calculated one from the Alexandria database", "space_group": "Cmcm", "cell": {"a": 5.993, "b": 11.409, "c": 5.869}, "sites": [["Ca", "4c", 0, 0.2495, 0.25], ["Au", "4c", 0, 0.644, 0.25], ["Zn", "4c", 0, 0.8683, 0.25], ["Zn", "8e", 0.2504, 0, 0]]}}, "values": {"formation_energy_eV_per_atom": -0.407, "energy_above_hull_meV_per_atom": 38, "cohesive_energy_eV_per_atom": 2.39, "band_gap_eV": 0.0, "states_at_fermi_level_per_eV_per_atom": 0.43, "unenhanced_sommerfeld_coefficient_mJ_per_K2_per_mol_of_atoms": 1.02, "density_g_per_cm3": 7.5, "volume_Å3_per_atom": 19.19, "magnetic_order": "none", "formation_energy_with_spin_orbit_eV_per_atom": -0.418, "band_gap_with_spin_orbit_eV": 0.0, "states_at_fermi_level_with_spin_orbit_per_eV_per_atom": 0.42, "dimensions_of_bonding": 3, "is_polar": false, "nearest_neighbours_Å": {"Au–Zn": 2.55, "Zn–Zn": 2.55, "Ca–Au": 3.15}, "neighbours": {"Ca": "4 Au (2 at 3.15 and 2 at 3.17 Å) and 12 Zn at 3.17 to 3.52 Å", "Au": "5 Zn (1 at 2.55 and 4 at 2.63 Å) and 4 Ca (2 at 3.15 and 2 at 3.17 Å)", "Zn1": "4 Zn at 2.55 Å, 1 Au at 2.55 Å and 4 Ca (2 at 3.17 and 2 at 3.18 Å)", "Zn2": "6 Zn at 2.55 to 3.00 Å, 2 Au at 2.63 Å and 4 Ca (2 at 3.51 and 2 at 3.52 Å)"}, "lowest_mixture_of_other_formulas": [{"formula": "Ca4Zn51", "space_group": "R-3", "share_of_atoms": 0.431, "formation_energy_eV_per_atom": -0.196, "structure_is_from": "the Materials Project"}, {"formula": "Ca3Au4Zn4", "space_group": "Immm", "share_of_atoms": 0.345, "formation_energy_eV_per_atom": -0.619, "structure_is_by_analogy": true}, {"formula": "CaAuZn", "space_group": "Pnma", "share_of_atoms": 0.224, "formation_energy_eV_per_atom": -0.66, "structure_is_by_analogy": true}], "energy_above_that_mixture_meV_per_atom": 38}, "notes_on_the_results": {"notes": ["No lower state came from starting with parallel spins."]}, "run_times": {"relaxation_and_ground_state": ["The learned potential PET-MAD, first guess at the structure, which DFT may not use (10 atoms): 14 s on 4 vCPUs (Intel Xeon).", "Our DFT code, r²SCAN single point, 5 runs (10 atoms): from 11 s (180 k-points, light settings) to 23 s (48 k-points, spin-polarised) on 4 vCPUs, summing to 90 s.", "Our DFT code, r²SCAN relaxation, 2 runs (10 atoms, 8 steps): 11 s (200 k-points) and 22 s (432 k-points) on 16 vCPUs (AMD EPYC).", "Our DFT code, r²SCAN single point with band energies (10 atoms, 256 k-points, bands at 179 k-points): 15 s on 16 vCPUs (AMD EPYC).", "Our DFT code, r²SCAN single point with density of states (10 atoms, 90 k-points, 720-point k-mesh for the density of states): 10 s on 16 vCPUs (AMD EPYC).", "Our DFT code, r²SCAN+SOC single point with density of states (10 atoms, 90 k-points, 720-point k-mesh for the density of states): 25 s on 16 vCPUs (AMD EPYC).", "Together these used 29 vCPU-minutes."]}}